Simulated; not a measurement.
{"formula": "AgScS2", "space_group": "P-3m1", "property": "large polarons", "method": {"name": "r²SCAN, by Fröhlich's model and Feynman's solution of it, from the band masses, the Born charges and the vibrations at Γ", "program": "dft", "known_error": "In our tests on six simple semiconductors and halides, the electrons' coupling lay within 20% of the value that follows from measurements in five (listed by Devreese, arXiv:cond-mat/0004497) and was half of it in CuCl (whose measured phonon we took from memory), and holes, edges of d or f bands and compounds of Pb, Bi or Po weren't tested."}, "notes": ["Masses are in electron masses, at the polar phonons' energy from each band edge, and α is the Fröhlich coupling. The model leaves out short-range forces, which can trap a carrier whatever its α.", "Here k is in the reciprocal vectors of the cell that is given.", "The remaining notes are on the crystal's structure and ground state.", "r²SCAN puts Cu's and Ag's filled d levels too high, so such a compound's gap is typically 0.6 to 1.1 eV too narrow, and can close."], "caution": "Some of these results are doubtful; see the notes after them.", "structure": {"cell": {"a": 3.718, "c": 6.434}, "sites": [["Ag", "1a", 0, 0, 0], ["Sc", "1b", 0, 0, 0.5], ["S", "2d", "1/3", "2/3", 0.2739]], "relaxed_in": "r²SCAN", "starting_structure": "a calculated one from the Open Quantum Materials Database"}, "values": {"electron_frohlich_coupling": 1.25, "electron_polaron_binding_meV": 38, "electron_polaron_mass_m_e": 0.71, "hole_frohlich_coupling": 1.09, "hole_polaron_binding_meV": 33, "hole_polaron_mass_m_e": 0.58, "mean_longitudinal_polar_phonon_meV": 30}, "ground_state": {"method": "r²SCAN", "program": "dft", "energy_above_hull_meV_per_atom": 0, "magnetic_order": "none"}, "notes_on_the_results": {"notes": ["ε∞ is 8.91 and ε₀ is 25.3, and 1/ε∞ − 1/ε₀, as a mean over directions, is 0.0712. The longitudinal polar modes that screen most lie between 6 and 46 meV. One mean stands for them only roughly.", "Electrons, at L: the conductivity mass is 0.55, and α uses ⟨√m⟩² = 0.60. Summed over the polar modes, α is 1.25, and with a mean phonon of 30 meV the length √(ħ/2mω) is 14.7 Å. The polaron is bound by 37.6 meV, and its mass is 0.71. With the band's anisotropy, the coupling is taken to add to the polaron's mass as α = 1.39 would in a round band. By direction and band, the masses run from about 0.36 to 1.3 or more, so one mass stands for them only roughly.", "Holes, at A: the conductivity mass is 0.47, and α uses ⟨√m⟩² = 0.46, over 2 bands. Summed over the polar modes, α is 1.09, and with a mean phonon of 30 meV the length √(ħ/2mω) is 16.8 Å. The polaron is bound by 32.7 meV, and its mass is 0.58. By direction and band, the masses run from about 0.21 to 0.86 or more, so one mass stands for them only roughly. Another valley at a point near k = (0.25, 0.04, 0.14), 0.12 eV further from the gap, is left out.", "With so narrow a calculated gap, ε∞ and a light band's mass can be far off, and the polarons' values with them."]}, "run_times": {"this_property": ["r²SCAN DFPT Γ-point phonons, permittivity and Born charges with their ground state (4 atoms, 243 k-points, further k-points of its own for the field's response): 41 s on 4 vCPUs (AMD EPYC).", "r²SCAN DFPT Γ-point phonons with their ground state (4 atoms, 972 k-points): 13 s on 16 vCPUs (AMD EPYC).", "r²SCAN single point with band energies, 4 runs (4 atoms, 144 k-points): from 5 s (bands at 21 k-points) to 7 s (bands at 56 k-points) on 4 vCPUs (AMD EPYC), summing to 23 s.", "Together these used 7.7 vCPU-minutes."]}}